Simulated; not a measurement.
{"formula": "Sr2GdO4", "space_group": "Pbam", "property": "lattice thermal conductivity", "of": {"temperature_K": 300}, "method": {"name": "the phonons' Boltzmann equation with three-phonon, four-phonon and isotope scattering but none by electrons or spins, and wave-like tunnelling between branches, on forces from r²SCAN", "program": "The DFT code, phono3py 4.13 and FourPhonon 1.3, with our own scripts for the force constants", "known_error": "In our test on six metals, against the lattice's part in published calculations that have the electrons' scattering, three came within 15% and three were about 2 to 4 times too high, and four carbides and nitrides that we checked for their high values were 4 to 9 times too high."}, "notes": ["The crystal is taken as perfectly ordered, and any mixing of its elements on one kind of site, as in a solid solution, would usually lower the conductivity, and greatly if their masses differ widely.", "The conductivity is a mean over directions, for the perfect lattice as it is at 0 K, whether or not that survives to this temperature.", "The force constants were fitted to the forces in 100 randomly displaced supercells, without the long-range forces of Born charges, which need a gap.", "The forces are those of the ferromagnetic state that was calculated, at 0 K. Heat that the spins carry is left out, and so is their scattering of phonons. That scattering would lower the lattice's part, above all where the spins are disordered.", "In r²SCAN the crystal has no gap, or one of under 0.1 eV. Heat that electrons carry, which is most of a good metal's, is left out, and so is their scattering of phonons. In our test, InAs, InSb and black phosphorus, whose calculated gaps are under 0.1 eV, came within 13% of their measured conductivities. Cu, TiC and θ-TaN came within 15% of the lattice's part in published calculations that have that scattering, but W was 4 times as high. Al was about 2 to 3.5 times as high as published even without it. TiN, HfN, TaC and NbC, which were checked for their high values, were 4 to 9 times as high as published lattice parts.", "The strongest bonds set the cubic forces' share, which says little of a loosely held atom.", "The carriers' medians are weighted by the heat that each mode carries, and that of the free path needn't be the product of the other two. These medians follow whichever modes still carry the heat, so more scattering can raise them.", "Branches are counted from the lowest at each wavevector.", "The phonons' mesh has 585 wavevectors, and a listed mode's share of the heat is that of all its equivalent wavevectors together. The modes nearest Γ also stand for the longer waves that the mesh misses, so their shares, and those of the lowest frequencies, depend on the mesh.", "Tunnelling between branches is in the conductivity, and is left out of the shares of the heat and of the medians.", "The grains' walls are taken to scatter every phonon. The values by axis within one grain have the bulk crystal's tunnelling.", "An element's sites are numbered in the order in which the structure lists them.", "The heat capacity and the diffusivity too are the vibrations' alone.", "The supercells' electrons are smeared by 0.2 eV, which weakens any anomaly that comes from the Fermi surface.", "Wavevectors q are in the reciprocal axes of the conventional cell.", "The remaining notes are on the crystal's structure and ground state.", "Without a U, r²SCAN can turn an insulating oxide or halide with moments into a metal.", "r²SCAN can give a metal moments that are too large, or that the real one lacks, and can choose the wrong order."], "structure": {"cell": {"a": 6.186, "b": 10.09, "c": 3.607}, "sites": [["Sr", "4g", 0.0685, 0.3221, 0], ["Gd", "2b", 0, 0, 0.5], ["O", "4g", 0.2278, 0.0477, 0], ["O", "4h", 0.1432, 0.8018, 0.5]], "relaxed_in": "r²SCAN", "starting_structure": "a guess, made by putting other elements into another crystal's structure, and relaxing or resizing it with learned potentials"}, "values": {"conductivity_W_per_m_K": 5.4, "conductivity_by_axis_W_per_m_K": {"a": 4.5, "b": 4.6, "c": 7.1}, "isotopically_pure_conductivity_W_per_m_K": 5.4, "conductivity_in_100_nm_grains_W_per_m_K": 3.8, "conductivity_by_axis_within_one_100_nm_grain_W_per_m_K": {"a": 3.1, "b": 3.0, "c": 5.1}, "frequency_below_which_heat_is_carried_in_100_nm_grains_cm-1": {"50%": 82, "90%": 177}, "percent_of_heat_by_the_lowest_three_branches_in_100_nm_grains": 46, "lattice_thermal_diffusivity_mm2_per_s": 2.4, "isochoric_heat_capacity_MJ_per_m3_K": 2.26, "heat_carriers": {"median_free_path_nm": 24, "median_speed_km_per_s": 2.5, "median_lifetime_ps": 8.8, "percent_of_heat_capacity_that_carries_half_the_heat": 1.2}, "frequency_below_which_heat_is_carried_cm-1": {"50%": 59, "90%": 151}, "percent_of_heat_by_frequency_cm-1": {"0 to 50": 44, "50 to 100": 29, "100 to 150": 17, "150 to 200": 4, "200 to 250": 0, "250 to 300": 1, "over 300": 4}, "percent_of_heat_by_branch": {"1": 16, "2": 24, "3": 20, "4": 6, "5": 7, "6": 3, "7 to 42": 23}, "modes_that_carry_the_most_heat": [{"branch": 3, "at": "q = (0, 0, 1/13)", "equivalent_wavevectors": 2, "frequency_cm-1": 40, "speed_km_per_s": 5.5, "lifetime_ps": 52, "percent_of_heat": 3.9}, {"branch": 2, "at": "q = (0, 1/5, 0)", "equivalent_wavevectors": 2, "frequency_cm-1": 19, "speed_km_per_s": 2.9, "lifetime_ps": 200, "percent_of_heat": 3.8}, {"branch": 3, "at": "q = (1/9, 0, 0)", "equivalent_wavevectors": 2, "frequency_cm-1": 34, "speed_km_per_s": 5.5, "lifetime_ps": 42, "percent_of_heat": 2.5}, {"branch": 2, "at": "q = (0, 0, 1/13)", "equivalent_wavevectors": 2, "frequency_cm-1": 20, "speed_km_per_s": 2.8, "lifetime_ps": 130, "percent_of_heat": 2.5}, {"branch": 2, "at": "q = (1/9, 0, 1/13)", "equivalent_wavevectors": 4, "frequency_cm-1": 31, "speed_km_per_s": 3.3, "lifetime_ps": 56, "percent_of_heat": 2.4}, {"branch": 2, "at": "q = (1/9, 1/5, 1/13)", "equivalent_wavevectors": 8, "frequency_cm-1": 36, "speed_km_per_s": 3.1, "lifetime_ps": 32, "percent_of_heat": 2.2}, {"branch": 3, "at": "q = (0, 1/5, 1/13)", "equivalent_wavevectors": 4, "frequency_cm-1": 50, "speed_km_per_s": 4.8, "lifetime_ps": 21, "percent_of_heat": 2.0}, {"branch": 3, "at": "q = (0, 1/5, 0)", "equivalent_wavevectors": 2, "frequency_cm-1": 30, "speed_km_per_s": 4.4, "lifetime_ps": 39, "percent_of_heat": 1.7}], "heat_capacity_weighted_anharmonic_linewidth_percent_of_frequency": 2.1, "cubic_forces_at_classical_thermal_displacements_percent_of_harmonic": 21, "four_phonon_percent_of_heat_carrying_phonons_scattering": 7, "tunnelling_percent_of_conductivity": 5}, "ground_state": {"method": "r²SCAN", "program": "dft", "energy_above_hull_meV_per_atom": 80, "magnetic_order": "ferromagnetic"}, "notes_on_the_results": {"notes": ["The conductivity would be 8% higher without four-phonon scattering, and 1% lower in the relaxation-time approximation.", "Our own correction for the longest sound waves, which phono3py's mesh samples poorly, gives 13% of the conductivity.", "Tunnelling isn't calculated again for the mean values without four-phonon scattering, with one isotope of each element and in grains, but is held at 0.26 W/(m K).", "By the fitted force constants, the lowest optical mode at Γ is 80 cm⁻¹, moving the atoms mostly along a, with 70% of its kinetic energy on Gd, 16% on O (14% on O1) and 14% on Sr; and the lowest mode of the waves that double the cell, at q = (0, 1/2, 0), is 45 cm⁻¹, moving the atoms mostly along a, with 44% of its kinetic energy on Gd, 41% on Sr and 15% on O.", "A separate calculation of its harmonic spectrum, by frozen waves, found no imaginary mode at its own wavevectors."]}, "run_times": {"this_property": ["Drawing of randomly displaced supercells: 1 s on 4 vCPUs (AMD EPYC).", "r²SCAN single point, 104 runs (spin-polarised): from 41 s (56 atoms, 16 k-points) to 4.0 min (70 atoms, 48 k-points) on 16 vCPUs (AMD EPYC), summing to 2.4 h.", "phono3py and FourPhonon, phonon Boltzmann transport with three-phonon scattering and randomly sampled four-phonon processes, after a fit of force constants to given forces (14 atoms, 585 three-phonon q-points): 3.0 min on 16 vCPUs (Intel Xeon).", "Together these used 39 vCPU-hours."]}}